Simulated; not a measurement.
{"formula": "Ca2RuIrO6", "space_group": "C2/m", "property": "vacancy", "of": {"defect": "Ca vacancy", "charge": 0}, "method": {"name": "r²SCAN supercell, relaxed in a fixed cell", "program": "dft", "known_error": "In 25 pure metals the vacancy's energy was 0.3 eV from the measured one on average and up to 1.1 eV off, and five vacancies other than O's in compounds with a gap were 0.2 to 1.1 eV too low; no alloy or metallic compound was checked, and of magnetic compounds only two oxides, whose O vacancies were 0.3 and 0.9 eV too high."}, "notes": ["It is in an antiferromagnetic supercell of 120 atoms that repeats every 11.8 Å.", "In the compound the chemical potential of Ca is at most its element's, and wherever it is lower, the vacancy costs less by as much.", "Only the neutral defect was calculated, though in a crystal with a gap a charged one may cost less.", "The values leave out spin–orbit coupling.", "The remaining notes are on the crystal's structure and ground state.", "The magnetic orders were compared without spin–orbit coupling, which is strong on Ru and Ir, and can change which is lowest.", "r²SCAN can choose the wrong magnetic order, or give one to a crystal that really has none."], "caution": "The crystal's structure or ground state is in some doubt; see the notes after the results.", "structure": {"cell": {"a": 9.762, "b": 3.158, "c": 7.287, "beta": 90.13}, "sites": [["Ca", "4i", 0.249, 0, 0.7519], ["Ru", "2a", 0, 0, 0], ["Ir", "2c", 0, 0, 0.5], ["O", "4i", 0.0743, 0, 0.2486], ["O", "4i", 0.3736, 0, 0.4517], ["O", "4i", 0.3732, 0, 0.052]], "relaxed_in": "r²SCAN", "starting_structure": "a calculated one, made by putting other elements into a structure from the Materials Project or the Crystallography Open Database and relaxing it with the learned potential PET-OMat"}, "values": {"formation_energy_with_its_atom_put_in_its_element_eV": 6.45, "the_same_with_no_atom_moved_eV": 7.38, "element_as": "fcc Ca (space group Fm-3m)", "change_of_net_moment_muB": 0.2}, "ground_state": {"method": "r²SCAN", "program": "dft", "energy_above_hull_meV_per_atom": 6, "magnetic_order": "antiferromagnetic"}, "notes_on_the_results": {"notes": ["Relaxing moves the nearest atoms: 8 O by 0.08 Å outwards on average.", "The crystal's gap in r²SCAN is 0.16 eV, and the vacancy leaves 2.0 empty states in it, about 0.1 eV above the valence band.", "A learned potential (PET-OMat) gave DFT its first guess, and found no other low minimum by pushing the atoms around this vacancy. Four further starting structures for DFT had a new bond between two of the vacancy's anions. Those gave no clearly lower form. Also relaxed: the same site from a starting structure with bonded anions, 0.04 eV higher (its largest move is Ca's 0.25 Å).", "The remaining notes are on the crystal's structure and ground state.", "In its magnetic order, a distortion strains the crystal by up to 0.5% and shifts atoms by up to 0.02 Å, which is averaged out in the structure that is given.", "Without a U, the gap in r²SCAN of a compound with moments on an open d shell can be several times too narrow."]}, "run_times": {"this_property": ["The learned potential PET-OMat, relaxations of a supercell with a vacancy (119 atoms, 1 defect position): 79 s on 16 vCPUs (AMD EPYC).", "r²SCAN relaxation in a fixed cell, 6 runs (8 k-points, spin-polarised): from 4.5 min (120 atoms, 5 steps) to 14 min (119 atoms, 15 steps) on 16 vCPUs (Intel Xeon), summing to 53 min.", "r²SCAN single point, 10 runs (spin-polarised): from 10 s (20 atoms, 48 k-points) to 16 min (119 atoms, 36 k-points) on 16 vCPUs (Intel Xeon), summing to 52 min.", "Together these used 29 vCPU-hours.", "Its runs, timed or not, include those on the perfect crystal, but not any shared ones behind its element's energy."]}}